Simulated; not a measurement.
{"formula": "Rh3Pt4", "space_group": "Immm", "property": "electric field gradients and quadrupole couplings", "method": {"name": "r²SCAN", "program": "dft", "known_error": "These runs use the DFT code's usual PAW data, as the ground state did."}, "notes": ["The gradients are for atoms at rest. Vzz is the tensor's principal value of largest size. A site's number counts its element's sites in the structure's order.", "Spin–orbit coupling is left out, which can move the gradients at and beside Pt. In our tests it moved some heavy elements' by next to nothing, and Bi's in Bi₂Se₃ by over half.", "The gradients are those of the magnetic state, whose order, uneven filling of the orbitals or slight distortion can give a site a gradient or an asymmetry that the structure's symmetry forbids. Where it makes a site's atoms differ, the largest is given.", "The remaining notes are on the crystal's structure and ground state.", "The magnetic orders were compared without spin–orbit coupling, which is strong on Rh, and can change which is lowest."], "caution": "Some of these results are doubtful; see the notes after them.", "values": {"sites": {"Rh1": {"Vzz_1e21_V_per_m2": -0.26, "asymmetry": 0.43}, "Rh2": {"Vzz_1e21_V_per_m2": -0.41, "asymmetry": 0.54}, "Pt1": {"Vzz_1e21_V_per_m2": -0.4, "asymmetry": 0.83, "Vzz_axis": "along a (towards a neighbouring Pt)"}, "Pt2": {"Vzz_1e21_V_per_m2": -0.62, "asymmetry": 0.94, "Vzz_axis": "along c (towards a neighbouring Pt)"}}}, "structure": {"cell": {"a": 2.743, "b": 3.891, "c": 19.246}, "sites": [["Rh", "2a", 0, 0, 0], ["Rh", "4i", 0, 0, 0.1418], ["Pt", "4i", 0, 0, 0.2869], ["Pt", "4i", 0, 0, 0.429]], "relaxed_in": "r²SCAN", "starting_structure": "a calculated one from the Alexandria database"}, "ground_state": {"method": "r²SCAN", "program": "dft", "energy_above_hull_meV_per_atom": 9, "magnetic_order": "ferromagnetic", "kind_of_order_is_decided_in_this_method": false}, "notes_on_the_results": {"notes": ["By Löwdin's projections in the DFT code, Pt1's d orbitals hold 8.90 electrons, and dxy + dx²−y² − (dxz + dyz)/2 − dz² is +0.02, with z along the axis of Vzz; Pt2's d orbitals hold 8.86 electrons, and dxy + dx²−y² − (dxz + dyz)/2 − dz² is 0.00, with z along the axis of Vzz. These counts move charge from anions to cations, so they compare only between sites with like neighbours, and to about 0.03 electron. A positive imbalance makes Vzz more positive, but uneven p orbitals, which aren't counted, often outweigh it.", "The gradient at Pt1 and Pt2 is what is left of large parts that cancel.", "At Rh1 and Rh2, a coarser mesh of k-points may change the gradient by up to a quarter, or by 0.04 × 10²¹ V/m² where it is small.", "We haven't compared a gradient at Pt1 and Pt2 with measurement, so the known error doesn't cover it.", "Where the asymmetry is near 1, Vzz's sign and axis say little.", "The remaining notes are on the crystal's structure and ground state.", "The magnetic order is undecided, since the lowest states are too close to rank with confidence. DFT often gives a metal weak moments that the real one lacks, so this one's may not be real.", "Spin–orbit coupling takes the ground state's largest spin moment from 0.76 to 0.53 μB."]}, "run_times": {"this_property": ["r²SCAN single point with electric field gradients (7 atoms, 4,320 k-points, spin-polarised): 2.8 min on 16 vCPUs (Intel Xeon).", "r²SCAN single point with electric field gradients on a coarser k-mesh as a check (7 atoms, 2,160 k-points, spin-polarised): 75 s on 16 vCPUs (Intel Xeon).", "r²SCAN single point (7 atoms, 1,152 k-points, spin-polarised): 42 s on 16 vCPUs (AMD EPYC).", "Together these used 76 vCPU-minutes."]}}